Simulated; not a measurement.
{"property": "hyperfine couplings of a paramagnetic defect, as ESR and ENDOR would see them", "host": "β-Ga₂O₃", "formula": "Ga2O3", "defect": "Pb on a site of Ga", "symbol": "Pb_Ga", "charge": 0, "spin_S": "1/2", "lies_on": "site 2 of Ga's 2 kinds (6 O at a mean 2.00 Å in the crystal)", "method": "Every coupling is calculated by DFT, and not measured, in the plane-wave PAW program VASP 6.6.1 (a patched build), with the tensors as in Szász, Hornos, Marsman and Gali (Phys. Rev. B 88, 075202). Each is under its method's name: the screened hybrid HSE06; DD-PBE0, an unscreened hybrid with a share of 1/ε∞ = 0.265 of exact exchange (with ε∞ from r²SCAN in our DFT code); the meta-GGA r²SCAN; or the GGA PBEsol. With less exact exchange a trapped carrier tends to spread further. The cell has 170 sites, on r²SCAN's lattice from our DFT code, with one mean-value k-point, a cutoff of 405 eV and the PAW files Ga_d_GW, O and Pb_d. The starting structure and the spin came from an earlier search over sites, shapes and spins, in r²SCAN and HSE06 in our DFT code. HSE06 relaxed it at that spin, aiming at forces under 0.05 eV/Å. Each method was then made self-consistent at that one structure and spin, from HSE06's orbitals. To show the one k-point's error, which is probably smaller in the hybrids, PBEsol was also run on a 2×2×2 Monkhorst–Pack mesh. The contact term includes VASP's perturbative term for the core's polarisation at O, which VASP finds with a GGA's potential in every method. It leaves out the frozen core's polarisation at Ga and Pb. The calculation is scalar-relativistic, with no spin–orbit coupling, and so has no g shift and no orbital term. It has no vibrations either. Nuclear spins, moments and abundances are from EasySpin's table, after Stone (IAEA INDC(NDS)-0658 and 0650).", "lab_check": "For nuclei other than transition-metal guests' own, the method passed its check against 73 measured couplings of 45 centres: HSE06's median error in a coupling's size was 7%, with 65 within 30%. DD-PBE0's was 7%, r²SCAN's 10% and PBEsol's 19%. HSE06's median error in 16 measured quadrupole couplings' sizes was 8%, and 58 of 71 centres had the point group of their source's model. Signs weren't checked, and many of the measured values were read from abstracts or from others' tables. Another 8 measured centres have no finished calculation.", "known_error": "In tests in HSE06 on a few centres, the largest coupling of the atom with the most spin changed by up to 7% in a cell twice as large (5 centres, in SiC, AlN, Si₃N₄ and HfO₂), by up to 3% with a higher cutoff and finer grids (9 centres), and by under 1% when relaxed further (10). In the first two of those tests, weaker couplings changed by up to 11% and 6%. All of those were at the Γ point. For five more centres in smaller cells of InGaZnO₄, In₂O₃ and ZnO, three of them at a mean-value point, the higher cutoff and finer grids changed none by over 4%. In narrower gaps the spin reaches further, and the errors are larger: for Se⁺ in Si, in PBEsol, 512 sites on a mesh changed the nearest Si's coupling by about 20%, and a weaker one by over a factor of two. Each PAW file was tested on a few small radicals or free ions, against all-electron X2C in PySCF in the same functional, with the coupling's operator by our own code. Each isotope below has VASP's error in a for the worst test with s-like spin, and for the worst with pure p or d spin, whose a comes from polarisation alone, where there was such a test. Those errors are percentages of the all-electron HSE06 value, and a positive one lies on the side away from zero. With p or d spin, much of r²SCAN's and PBEsol's difference from HSE06 in a is this error in the core's treatment, so b and the atoms' spins compare the functionals more fairly. The field gradients weren't tested in that way. Quadrupole couplings of B, Zn, Ga, Ge and In may be somewhat off. Searching 47 defects again, with three times the random moves, found a state that was over 0.1 eV lower at 5 of their 154 stable charges (3%), all in oxides.", "definitions": "Couplings are for H = S·A·I, with the state's whole spin S, and include the sign of the isotope's magnetic moment. The isotropic part a is the contact term. The axial part b is half of the dipolar principal value of largest size, so an axial tensor has a + 2b along its axis and a − b across it. At g = 2, 28.0 MHz splits a line by 1 mT. Vzz is the electric field gradient's principal value of largest size, and η is |Vxx − Vyy|/|Vzz|. In the methods other than HSE06, b and Vzz are from the principal values whose axes lie nearest to HSE06's. An atom's spin is the net spin, in electrons, of all the space that is nearer to it than to any other atom, so a vacancy's is shared among its neighbours. The parts by angular momentum are those within its PAW sphere, which misses much of a diffuse orbital and can take in some of a neighbour's. Places are in Å from the defect's middle. They and the axes are in the Cartesian frame of the primitive cell below. A small v is a vacancy.", "notes": ["In the search this charge was never the lowest, at any Fermi level in the gap, so it would be seen only out of equilibrium, as after light or irradiation."], "structure_in_HSE06": {"in_words": "One Pb lies on a 6-fold site of Ga, with 6 O at 2.19 to 2.35 Å.", "atoms_as_element_x_y_z_spin": ["Pb 0.00 0.00 0.00 0.30", "O 2.18 0.00 0.21 0.10", "O -0.49 1.82 1.14 0.14", "O -0.49 -1.82 1.15 0.14", "O -2.08 0.00 -0.93 0.08", "O 0.12 -1.68 -1.63 0.07", "O 0.12 1.68 -1.63 0.07"]}, "spin_on_all_atoms_by_element": {"HSE06": {"Ga": 0.02, "O": 0.68, "Pb": 0.3}, "DD-PBE0": {"Ga": 0.02, "O": 0.68, "Pb": 0.3}, "r²SCAN": {"Ga": 0.03, "O": 0.69, "Pb": 0.28}, "PBEsol": {"Ga": 0.06, "O": 0.7, "Pb": 0.24}, "PBEsol on the mesh": {"Ga": 0.06, "O": 0.7, "Pb": 0.24}}, "isotopes": {"²⁰⁷Pb": {"I": "1/2", "γ/2π_MHz/T": 9.034, "natural_abundance_percent": 22.1, "tests_on_radicals": {"with s-like spin": {"all_electron_a_in_HSE06_MHz": 6962, "VASP's_error_percent": {"HSE06": 10, "r²SCAN": 14, "PBEsol": 14}}, "with pure p spin": {"all_electron_a_in_HSE06_MHz": 895, "VASP's_error_percent": {"HSE06": 6, "r²SCAN": 21, "PBEsol": 16}}, "VASP's_error_in_b_in_HSE06_percent": 4}}, "¹⁷O": {"I": "5/2", "γ/2π_MHz/T": -5.774, "Q_barn": -0.0256, "natural_abundance_percent": 0.038, "tests_on_radicals": {"with s-like spin": {"all_electron_a_in_HSE06_MHz": -275, "VASP's_error_percent": {"HSE06": 3, "r²SCAN": 15, "PBEsol": 6}}, "with pure p spin": {"all_electron_a_in_HSE06_MHz": -58.8, "VASP's_error_percent": {"HSE06": 5, "r²SCAN": 69, "PBEsol": 19}}, "VASP's_error_in_b_in_HSE06_percent": 2}}, "⁶⁹Ga": {"I": "3/2", "γ/2π_MHz/T": 10.248, "Q_barn": 0.171, "natural_abundance_percent": 60.108, "tests_on_radicals": {"with s-like spin": {"all_electron_a_in_HSE06_MHz": 1783, "VASP's_error_percent": {"HSE06": -1, "r²SCAN": -3, "PBEsol": 0}}, "with pure p spin": {"all_electron_a_in_HSE06_MHz": -310, "VASP's_error_percent": {"HSE06": 22, "r²SCAN": 31, "PBEsol": 5}}, "VASP's_error_in_b_in_HSE06_percent": -2}}}, "about_the_shells": "No symmetry was imposed on the runs. The approximate point group has those of the crystal's operations that keep the nearby atoms within 0.07 Å (0.2 Å in a flexible network, if its bonds match), and the main spins and their couplings within 15%, in HSE06 or on a mesh if one was run. Spins and tensors are averaged over it, since the supercell and its k-point often have less symmetry than the defect. Where they split like nuclei by more than that, the group found is too low. A shell is the nuclei of one element that lie about as far from the defect's middle and whose principal values match within about 5% of the largest, by symmetry or by chance. Its values are their mean, and its place, neighbours and axis are those of one of them. Only the defect's own atoms, those with the most spin and the most strongly coupled are given, and none that lies nearly as close to the defect's image in the next cell. The values are for one frozen structure, whose spin can be gathered on fewer atoms than ESR finds. A real centre that hops or tunnels between like distortions shows their average, and one on another of the host's sites may differ.", "approximate_point_group": "Cs", "shells": [{"nucleus": "²⁰⁷Pb", "count": 1, "role": "the defect's own and the one with the most spin in HSE06", "place_Å": "0.00 0.00 0.00", "neighbours": "6 O at 2.19 to 2.35 Å", "spin_on_each_atom": {"HSE06": 0.298, "DD-PBE0": 0.301, "r²SCAN": 0.275, "PBEsol": 0.244, "PBEsol on the mesh": 0.244}, "spin_in_its_sphere_in_HSE06": {"s": 0.326, "p": -0.021, "d": 0.001}, "isotropic_a_MHz": {"HSE06": 40037, "DD-PBE0": 40424, "r²SCAN": 38112, "PBEsol": 32153, "PBEsol on the mesh": 32195}, "axial_b_MHz": {"HSE06": -11.3, "DD-PBE0": -11.8, "r²SCAN": -8.32, "PBEsol": -5.21, "PBEsol on the mesh": -5.14}, "principal_values_in_HSE06_MHz": [40054, 40043, 40015]}, {"nucleus": "¹⁷O", "count": 1, "place_Å": "2.18 0.00 0.21", "from_the_nearest_atom_with_the_most_spin_Å": 2.19, "neighbours": "2 Ga at 1.81 Å and 1 Pb at 2.19 Å", "spin_on_each_atom": {"HSE06": 0.105, "DD-PBE0": 0.105, "r²SCAN": 0.102, "PBEsol": 0.096, "PBEsol on the mesh": 0.096}, "spin_in_its_sphere_in_HSE06": {"s": 0.014, "p": 0.08}, "isotropic_a_MHz": {"HSE06": -119, "DD-PBE0": -120, "r²SCAN": -115, "PBEsol": -101, "PBEsol on the mesh": -101}, "core's_part_of_a_in_HSE06_MHz": 11.6, "axial_b_MHz": {"HSE06": -16.2, "DD-PBE0": -16.3, "r²SCAN": -15.5, "PBEsol": -13.7, "PBEsol on the mesh": -13.8}, "principal_values_in_HSE06_MHz": [-151, -103, -103], "axis_of_b_in_HSE06": "1.00 0.00 0.03", "quadrupole_coupling_eQVzz/h_MHz": {"HSE06": 6.44, "DD-PBE0": 6.42, "r²SCAN": 6.33, "PBEsol": 6.4, "PBEsol on the mesh": 6.4}, "η_in_HSE06": 0.19}, {"nucleus": "¹⁷O", "count": 2, "place_Å": "-0.49 1.82 1.14", "from_the_nearest_atom_with_the_most_spin_Å": 2.2, "neighbours": "2 Ga at 1.83 to 1.93 Å and 1 Pb at 2.20 Å", "spin_on_each_atom": {"HSE06": 0.143, "DD-PBE0": 0.144, "r²SCAN": 0.14, "PBEsol": 0.132, "PBEsol on the mesh": 0.132}, "spin_in_its_sphere_in_HSE06": {"s": 0.011, "p": 0.121}, "isotropic_a_MHz": {"HSE06": -86.4, "DD-PBE0": -87.7, "r²SCAN": -86.8, "PBEsol": -70.1, "PBEsol on the mesh": -70.3}, "core's_part_of_a_in_HSE06_MHz": 19.5, "axial_b_MHz": {"HSE06": -24.1, "DD-PBE0": -24.3, "r²SCAN": -23.1, "PBEsol": -20.6, "PBEsol on the mesh": -20.6}, "principal_values_in_HSE06_MHz": [-135, -62.4, -62.2], "axis_of_b_in_HSE06": "-0.29 0.86 0.42", "quadrupole_coupling_eQVzz/h_MHz": {"HSE06": 4.59, "DD-PBE0": 4.57, "r²SCAN": 4.47, "PBEsol": 4.56, "PBEsol on the mesh": 4.55}, "η_in_HSE06": 0.59}, {"nucleus": "¹⁷O", "count": 1, "place_Å": "-2.08 0.00 -0.93", "from_the_nearest_atom_with_the_most_spin_Å": 2.28, "neighbours": "3 Ga at 1.87 to 2.07 Å and 1 Pb at 2.28 Å", "spin_on_each_atom": {"HSE06": 0.085, "DD-PBE0": 0.085, "r²SCAN": 0.085, "PBEsol": 0.083, "PBEsol on the mesh": 0.084}, "spin_in_its_sphere_in_HSE06": {"s": 0.007, "p": 0.07}, "isotropic_a_MHz": {"HSE06": -56.8, "DD-PBE0": -57.4, "r²SCAN": -57.3, "PBEsol": -48.8, "PBEsol on the mesh": -48.7}, "core's_part_of_a_in_HSE06_MHz": 11.4, "axial_b_MHz": {"HSE06": -14.2, "DD-PBE0": -14.3, "r²SCAN": -14.0, "PBEsol": -12.8, "PBEsol on the mesh": -13.0}, "principal_values_in_HSE06_MHz": [-85.2, -42.5, -42.5], "axis_of_b_in_HSE06": "0.86 0.00 0.51", "quadrupole_coupling_eQVzz/h_MHz": {"HSE06": -2.63, "DD-PBE0": -2.63, "r²SCAN": -2.53, "PBEsol": -2.51, "PBEsol on the mesh": -2.51}, "η_in_HSE06": 0.47}, {"nucleus": "¹⁷O", "count": 2, "place_Å": "0.12 -1.68 -1.63", "from_the_nearest_atom_with_the_most_spin_Å": 2.34, "neighbours": "3 Ga at 1.86 to 2.07 Å and 1 Pb at 2.34 Å", "spin_on_each_atom": {"HSE06": 0.07, "DD-PBE0": 0.07, "r²SCAN": 0.07, "PBEsol": 0.068, "PBEsol on the mesh": 0.069}, "spin_in_its_sphere_in_HSE06": {"s": 0.006, "p": 0.056}, "isotropic_a_MHz": {"HSE06": -52.7, "DD-PBE0": -53.2, "r²SCAN": -53.3, "PBEsol": -46.6, "PBEsol on the mesh": -46.7}, "core's_part_of_a_in_HSE06_MHz": 8.87, "axial_b_MHz": {"HSE06": -11.4, "DD-PBE0": -11.4, "r²SCAN": -11.2, "PBEsol": -10.3, "PBEsol on the mesh": -10.3}, "principal_values_in_HSE06_MHz": [-75.4, -41.3, -41.2], "axis_of_b_in_HSE06": "0.09 0.78 0.62", "quadrupole_coupling_eQVzz/h_MHz": {"HSE06": -2.65, "DD-PBE0": -2.65, "r²SCAN": -2.53, "PBEsol": -2.52, "PBEsol on the mesh": -2.51}, "η_in_HSE06": 0.7}, {"nucleus": "⁶⁹Ga", "count": 2, "place_Å": "3.01 1.58 0.49", "from_the_nearest_atom_with_the_most_spin_Å": 3.44, "neighbours": "4 O at 1.81 to 1.85 Å", "spin_on_each_atom": {"HSE06": 0.004, "DD-PBE0": 0.004, "r²SCAN": 0.005, "PBEsol": 0.006, "PBEsol on the mesh": 0.006}, "spin_in_its_sphere_in_HSE06": {"s": 0.001, "p": 0.001, "d": 0.001}, "isotropic_a_MHz": {"HSE06": 28.0, "DD-PBE0": 27.1, "r²SCAN": 37.4, "PBEsol": 47.2, "PBEsol on the mesh": 46.4}, "axial_b_MHz": {"HSE06": 1.92, "DD-PBE0": 1.92, "r²SCAN": 1.93, "PBEsol": 1.86, "PBEsol on the mesh": 1.9}, "principal_values_in_HSE06_MHz": [31.9, 26.2, 26.0], "axis_of_b_in_HSE06": "-0.04 1.00 0.09", "quadrupole_coupling_eQVzz/h_MHz": {"HSE06": 22.8, "DD-PBE0": 22.8, "r²SCAN": 22.2, "PBEsol": 22.2, "PBEsol on the mesh": 22.3}, "η_in_HSE06": 0.75}, {"nucleus": "⁶⁹Ga", "count": 2, "place_Å": "3.01 -3.06 3.42", "from_the_nearest_atom_with_the_most_spin_Å": 5.49, "neighbours": "6 O at 1.92 to 2.10 Å", "spin_on_each_atom": {"HSE06": 0.001, "DD-PBE0": 0.001, "r²SCAN": 0.001, "PBEsol": 0.001, "PBEsol on the mesh": 0.001}, "spin_in_its_sphere_in_HSE06": {"s": 0.001}, "isotropic_a_MHz": {"HSE06": 14.1, "DD-PBE0": 13.4, "r²SCAN": 20.3, "PBEsol": 27.5, "PBEsol on the mesh": 23.7}, "axial_b_MHz": {"HSE06": 0.18, "DD-PBE0": 0.18, "r²SCAN": 0.17, "PBEsol": 0.17, "PBEsol on the mesh": 0.21}, "principal_values_in_HSE06_MHz": [14.5, 14.0, 13.9], "axis_of_b_in_HSE06": "0.64 -0.59 0.49", "quadrupole_coupling_eQVzz/h_MHz": {"HSE06": 12.9, "DD-PBE0": 13.0, "r²SCAN": 12.5, "PBEsol": 12.4, "PBEsol on the mesh": 12.4}, "η_in_HSE06": 0.18}, {"nucleus": "⁶⁹Ga", "count": 2, "place_Å": "-0.02 6.12 -0.17", "from_the_nearest_atom_with_the_most_spin_Å": 6.13, "neighbours": "6 O at 1.92 to 2.08 Å", "spin_on_each_atom": {"HSE06": 0.001, "DD-PBE0": 0.001, "r²SCAN": 0.001, "PBEsol": 0.001, "PBEsol on the mesh": 0.001}, "spin_in_its_sphere_in_HSE06": {"s": 0.001}, "isotropic_a_MHz": {"HSE06": 11.1, "DD-PBE0": 10.5, "r²SCAN": 16.7, "PBEsol": 23.4, "PBEsol on the mesh": 20.0}, "axial_b_MHz": {"HSE06": 0.19, "DD-PBE0": 0.19, "r²SCAN": 0.2, "PBEsol": 0.2, "PBEsol on the mesh": 0.25}, "principal_values_in_HSE06_MHz": [11.5, 11.0, 10.9], "axis_of_b_in_HSE06": "0.09 0.96 -0.28", "quadrupole_coupling_eQVzz/h_MHz": {"HSE06": 8.67, "DD-PBE0": 8.72, "r²SCAN": 8.35, "PBEsol": 8.34, "PBEsol on the mesh": 8.34}, "η_in_HSE06": 0.82}], "agreement_between_methods": {"about": "Each is against HSE06. The overlap is 1 − Σ|s − s′|/Σ(|s| + |s′|) over all atoms, and is 1 where their spins are the same. The counts and the mean are over the shells above that have a principal value of 5 MHz or more in HSE06, and the mean is of the changes' sizes, in the principal value whose axis lies nearest to that of HSE06's largest. DD-PBE0 has nearly HSE06's share of exact exchange in this host, so their agreement is little test.", "DD-PBE0": {"overlap_of_the_atoms'_spins": 1.0, "shells_with_the_same_sign_of_a": "8 of 8", "same_strongest_shell": true, "mean_change_in_the_largest_principal_value_percent": 2}, "r²SCAN": {"overlap_of_the_atoms'_spins": 0.97, "shells_with_the_same_sign_of_a": "8 of 8", "same_strongest_shell": true, "mean_change_in_the_largest_principal_value_percent": 16}, "PBEsol": {"overlap_of_the_atoms'_spins": 0.91, "shells_with_the_same_sign_of_a": "8 of 8", "same_strongest_shell": true, "mean_change_in_the_largest_principal_value_percent": 42}}, "host_crystal": {"space_group": "C2/m", "primitive_cell_Å": ["0.0000 3.0398 0.0000", "-1.3888 0.0000 5.6410", "6.1283 -1.5199 0.0022"], "supercell_matrix": [[-2, -2, -1], [-4, 1, 0], [1, -1, -2]], "nearest_image_Å": 12.6}, "run_times": ["a rough start in PBEsol or PBEsol+U, an HSE06 relaxation, and the couplings in HSE06 and then in the three other methods, and in PBEsol on a mesh, in VASP (170 atoms): 9,872 s on 32 vCPUs (Intel Xeon)."]}